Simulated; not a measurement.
{"formula": "CsMn2P2", "space_group": "I4/mmm", "property": "Bader charges", "method": {"name": "r²SCAN, with Bader's analysis of the density", "program": "our DFT code", "known_error": "In our tests on over 100 crystals, our DFT code's and VASP's mean charges of an element differed by 0.01 e in the median, and by about 0.3 e at most, in perchlorates, where our DFT code's match a calculation with all the electrons."}, "notes": ["A Bader charge is not an oxidation state: in a salt it's usually smaller, and in an alloy it also counts how the atoms share the space.", "Our own script averages the atoms' charges, and gives any maximum of the density on a bond between two like atoms of a non-metal or metalloid to those atoms.", "Electrons between the atoms, as in an electride, count as an atom's unless the density has a maximum there.", "The remaining notes are on the crystal's structure and ground state.", "r²SCAN can give a metal moments that are too large, or that the real one lacks, and can choose the wrong order.", "r²SCAN's large moments on Mn made several metals' volumes over 5% too large in our tests."], "values": {"mean_charges_e": {"Cs": 0.76, "Mn": 0.88, "P": -1.26}, "mean_basin_volumes_Å3": {"Cs": 36.1, "Mn": 13.2, "P": 29.6}}, "structure": {"cell": {"a": 4.178, "c": 13.954}, "sites": [["Cs", "2a", 0, 0, 0], ["Mn", "4d", 0, 0.5, 0.25], ["P", "4e", 0, 0, 0.3319]], "relaxed_in": "r²SCAN", "starting_structure": "a measured one from the Crystallography Open Database"}, "ground_state": {"method": "r²SCAN", "program": "our DFT code", "energy_above_hull_meV_per_atom": 0, "magnetic_order": "antiferromagnetic"}, "run_times": {"this_property": ["Our DFT code, r²SCAN single point with Bader charges (10 atoms, 392 k-points, spin-polarised): 13 s on 16 vCPUs (AMD EPYC)."]}}